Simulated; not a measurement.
{"formula": "La2O2Te", "space_group": "I4/mmm", "property": "point defect", "of": {"defect": "O vacancy"}, "method": {"name": "HSE06 supercell at one k-point, with the atoms held where r²SCAN left them after a search in PBEsol, and corrected for its size", "program": "VASP 6.6.1, with our DFT code for the band gap and the permittivities, and pydefect 0.10.1 for the correction", "known_error": "Seven anion vacancies' levels were 0.5 eV from measured ones on average."}, "notes": ["Charges from +2 to 0 were calculated, in a supercell of 60 atoms whose images lie 11.7 Å apart. There, at one mean-value k-point, away from Γ, VASP relaxed five defect structures with PBEsol, and then, with r²SCAN, the best at each charge that the defect held. A relaxation stops, often at its first step in the second functional, once it is predicted to gain under 4 meV more in the first or 8 meV in the second, and that gain is counted. One that runs out of steps may have up to 50 meV left. The size correction (after Kumagai and Oba) uses a static permittivity of 16 to 24 by axis.", "The remaining notes are on the crystal's structure and ground state.", "The gap in r²SCAN is typically 20 to 30% too narrow, by our tests.", "With spin–orbit coupling a gap in r²SCAN is usually too narrow, so it needn't be nearer the real one than the gap without."], "caution": "Some of these results are doubtful; see the notes after them.", "structure": {"cell": {"a": 4.131, "c": 13.159}, "sites": [["La", "4e", 0, 0, 0.3409], ["O", "4d", 0, 0.5, 0.25], ["Te", "2a", 0, 0, 0]], "relaxed_in": "r²SCAN", "starting_structure": "a measured one from the Crystallography Open Database"}, "values": {"host_band_gap_eV": 2.78, "stable_charges": [2, 1, 0], "further_charges_may_be_stable": true, "transition_levels": [{"charges": "+2/+1", "above_valence_band_eV": 0.97, "below_conduction_band_eV": 1.81}, {"charges": "+1/0", "above_valence_band_eV": 2.05, "below_conduction_band_eV": 0.73}]}, "ground_state": {"method": "r²SCAN", "program": "our DFT code", "energy_above_hull_meV_per_atom": 0, "magnetic_order": "none"}, "notes_on_the_results": {"notes": ["VASP then ran HSE06 on three of the defect's structures and on the perfect cell, with the atoms held. Those are the states that were stable in r²SCAN or might become so, and the hybrid hasn't tested any other charge. The valence-band top is the perfect cell's highest level, moved by r²SCAN's step from its k-point to the true top, and the gap of 2.8 eV is HSE06's by our DFT code. These values leave out spin–orbit coupling, which narrows the ground state's gap by 0.19 eV.", "As the Fermi level rises through the gap, the defect's charge goes from +2 to +1, then 0. (+2/+1) lies 0.97 eV above the valence-band top and 1.81 eV below the conduction-band bottom. (+1/0) lies 2.05 eV above the valence-band top and 0.73 eV below the conduction-band bottom. No negative state was found to be stable in the gap.", "Counting from the valence-band top, the study from r²SCAN's energies, in the same gap, has (+2/+1) at 0.94 eV; (+1/0) at 2.05 eV.", "At a charge of +2, its 4 nearest La (at first 2.39 Å away) move about 0.25 Å outwards. At a charge of +1, with one unpaired electron and 94% of the atoms' spin on four La, its 4 nearest La (at first 2.39 Å away) move about 0.1 Å outwards. At a charge of 0, its 4 nearest La (at first 2.39 Å away) move about 0.05 Å outwards.", "Much of the conduction-band bottom lies on La, whose 4f levels r²SCAN misplaces, so the defect's levels are less sure than usual. No run was made at a negative charge, since the search stops where PBEsol shows no level of the defect's own for more electrons, so such a state isn't ruled out.", "HSE06 often makes so wide a gap too narrow, by a few tenths of an eV or, in the widest, by over 2 eV, so levels may lie further from one edge or both than is given, and one just inside the true gap may be missed."]}, "run_times": {"this_property": ["Our DFT code, r²SCAN single point (5 atoms, 100 k-points): 5 s on 4 vCPUs (AMD EPYC).", "Our DFT code, HSE06 single point with band energies (5 atoms, 147 k-points, bands at 4 k-points): 54 s on 16 vCPUs (AMD EPYC).", "Our DFT code, r²SCAN single point with band energies (5 atoms, 147 k-points, bands at 4 k-points): 6 s on 4 vCPUs (AMD EPYC).", "Our DFT code, r²SCAN DFPT Γ-point phonons, permittivity and Born charges with their ground state (5 atoms, 147 k-points, further k-points of its own for the field's response): 46 s on 4 vCPUs (AMD EPYC).", "pydefect, finite-size charge corrections, 7 runs: 2 to 3 s each on 4 vCPUs, summing to 15 s.", "Its runs, timed or not, include those on the perfect crystal, and the semilocal search for the defect's structures."]}}